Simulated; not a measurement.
{"formula": "C18H16N2S2", "space_group": "P2_1/c", "property": "electric field gradients and quadrupole couplings", "method": {"name": "r²SCAN+rVV10", "program": "dft", "known_error": "In our tests on 74 crystals, 83 quadrupole couplings of various elements lay typically 10% from the measured ones, and within 25% four times in five, though small ones can be far off."}, "notes": ["The gradients are for atoms at rest. Vzz is the tensor's principal value of largest size. A coupling is the size of eQVzz/h, for the isotope's tabulated quadrupole moment Q (Stone, IAEA, INDC(NDS)-0833, 2021). A site's number counts its element's sites in the structure's order.", "Our tests had no ²H, and no ¹⁴N in a molecule. Where water or a CH₃, NH₃ or NH₄ group turns, a measured coupling is an average, and can be far smaller.", "The remaining notes are on the crystal's structure and ground state.", "In a crystal of molecules, the gap in r²SCAN+rVV10 was typically 35 to 45% narrower than by G₀W₀ in our tests."], "caution": "Some of these results are doubtful; see the notes after them.", "structure": {"cell": {"a": 6.984, "b": 6.022, "c": 17.386, "beta": 93.03}, "sites": [["C", "4e", 0.0193, 0.1291, 0.3543], ["C", "4e", 0.092, 0.5836, 0.869], ["C", "4e", 0.1125, 0.2655, 0.3038], ["C", "4e", 0.259, 0.6444, 0.8331], ["C", "4e", 0.2531, 0.1673, 0.5642], ["C", "4e", 0.3419, 0.4939, 0.7845], ["C", "4e", 0.3784, 0.1595, 0.0307], ["C", "4e", 0.4244, 0.5351, 0.5711], ["C", "4e", 0.4549, 0.1921, 0.9591], ["H", "4e", 0.0563, 0.0692, 0.7919], ["H", "4e", 0.1051, 0.6914, 0.1182], ["H", "4e", 0.2494, 0.0173, 0.529], ["H", "4e", 0.3023, 0.1276, 0.6234], ["H", "4e", 0.3226, 0.693, 0.3425], ["H", "4e", 0.3669, 0.5619, 0.6272], ["H", "4e", 0.4192, 0.1581, 0.4269], ["H", "4e", 0.473, 0.5405, 0.7574], ["N", "4e", 0.2706, 0.2087, 0.2685], ["S", "4e", 0.0099, 0.2243, 0.07]], "relaxed_in": "r²SCAN+rVV10", "starting_structure": "a measured one from the Crystallography Open Database"}, "values": {"sites": {"C1": {"Vzz_1e21_V_per_m2": 2.32, "asymmetry": 0.23}, "C2": {"Vzz_1e21_V_per_m2": -2.84, "asymmetry": 0.81}, "C3": {"Vzz_1e21_V_per_m2": 3.23, "asymmetry": 0.5}, "C4": {"Vzz_1e21_V_per_m2": 2.38, "asymmetry": 0.26}, "C5": {"Vzz_1e21_V_per_m2": 2.76, "asymmetry": 0.41}, "C6": {"Vzz_1e21_V_per_m2": 3.17, "asymmetry": 0.59}, "C7": {"Vzz_1e21_V_per_m2": 2.52, "asymmetry": 0.6}, "C8": {"Vzz_1e21_V_per_m2": 2.79, "asymmetry": 0.17}, "C9": {"Vzz_1e21_V_per_m2": 2.93, "asymmetry": 0.11}, "H1": {"Vzz_1e21_V_per_m2": 2.79, "asymmetry": 0.06, "isotope": "2H", "quadrupole_coupling_size_MHz": 0.193, "highest_NQR_line_MHz": 0.147}, "H2": {"Vzz_1e21_V_per_m2": 2.91, "asymmetry": 0.08, "isotope": "2H", "quadrupole_coupling_size_MHz": 0.201, "highest_NQR_line_MHz": 0.155}, "H3": {"Vzz_1e21_V_per_m2": 2.7, "asymmetry": 0.03, "isotope": "2H", "quadrupole_coupling_size_MHz": 0.187, "highest_NQR_line_MHz": 0.141}, "H4": {"Vzz_1e21_V_per_m2": 2.62, "asymmetry": 0.03, "isotope": "2H", "quadrupole_coupling_size_MHz": 0.181, "highest_NQR_line_MHz": 0.137}, "H5": {"Vzz_1e21_V_per_m2": 2.84, "asymmetry": 0.08, "isotope": "2H", "quadrupole_coupling_size_MHz": 0.197, "highest_NQR_line_MHz": 0.151}, "H6": {"Vzz_1e21_V_per_m2": 2.85, "asymmetry": 0.05, "isotope": "2H", "quadrupole_coupling_size_MHz": 0.197, "highest_NQR_line_MHz": 0.15}, "H7": {"Vzz_1e21_V_per_m2": 2.84, "asymmetry": 0.06, "isotope": "2H", "quadrupole_coupling_size_MHz": 0.196, "highest_NQR_line_MHz": 0.15}, "H8": {"Vzz_1e21_V_per_m2": 2.64, "asymmetry": 0.06, "isotope": "2H", "quadrupole_coupling_size_MHz": 0.182, "highest_NQR_line_MHz": 0.14}, "N": {"Vzz_1e21_V_per_m2": -9.23, "asymmetry": 0.25, "Vzz_axis": "at 58° to its shortest bond (to C)", "isotope": "14N", "quadrupole_coupling_size_MHz": 4.56, "highest_NQR_line_MHz": 3.71}, "S": {"Vzz_1e21_V_per_m2": -22.7, "asymmetry": 0.78, "isotope": "33S", "quadrupole_coupling_size_MHz": 38.2, "highest_NQR_line_MHz": 20.9}}}, "ground_state": {"method": "r²SCAN+rVV10", "program": "dft", "energy_above_hull_meV_per_atom": 191, "magnetic_order": "none"}, "notes_on_the_results": {"notes": ["By Löwdin's projections, N's p orbital along the axis of Vzz holds 1.61 electrons, and the two across it 1.15 each on average. These counts move charge from anions to cations, so they compare only between sites with like neighbours, and to about 0.03 electron. In our tests such counts followed large changes of a gradient, but not always those of about 10%.", "Where the asymmetry is near 1, Vzz's sign and axis say little.", "The remaining notes are on the crystal's structure and ground state.", "Its volume ends 8% smaller than in the measured structure from which it began. The calculation leaves out thermal and zero-point expansion."]}, "run_times": {"this_property": ["r²SCAN+rVV10 single point with electric field gradients (76 atoms, 60 k-points): 14 s on 16 vCPUs (AMD EPYC).", "r²SCAN+rVV10 single point (76 atoms, 60 k-points): 29 s on 16 vCPUs (AMD EPYC).", "Together these used 11 vCPU-minutes."]}}